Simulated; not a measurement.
{"formula": "ZrVSi", "space_group": "I4/mmm", "property": "magnetic ground state among collinear orders", "method": {"name": "r²SCAN", "program": "dft", "known_error": "On metals of V to Ni other than oxides and halides in our tests, it told rightly whether a magnet has a net moment or is an antiferromagnet in 82 of 96, made strong magnets' net moments 14% too large on average, and gave moments to 13 of 22 that have no magnetic order. Its competing phases and elements may have used any of our builds. Put on one zero, their energies agreed within 0.13 meV per atom in nine of ten, but about one magnetic run in fifty ended in another state."}, "notes": ["The moments are spins alone, and a site's is that within a sphere whose radius is about 0.4 of its atom's shortest bond.", "Plain r²SCAN's moments in the antiferromagnetic metals that we tested were about right where the measured ones are large, but 1 to 2 μB too high where those are about 2 μB or less. Plain r²SCAN also gives moments, small or large, to many metals that have no magnetic order."], "caution": "Some of these results are doubtful; see the notes after them.", "structure": {"cell": {"a": 3.704, "c": 14.391}, "sites": [["Zr", "4e", 0, 0, 0.1765], ["V", "4c", 0, 0.5, 0], ["Si", "4e", 0, 0, 0.3739]], "relaxed_in": "r²SCAN", "starting_structure": "a calculated one from the Alexandria database"}, "values": {"magnetic_order": "antiferromagnetic", "kind_of_order_is_decided_in_this_method": true, "net_moment_μB_per_formula_unit": 0.0, "site_moments_μB": {"V": [0.86, -0.86]}, "list_of_orders": [{"order": "the ground state's order (spins opposed in all of the V–V pairs at 2.61 Å and none at 7.18 Å)", "energy_meV_per_magnetic_atom": -10.5}, {"order": "spins opposed in all of the V–V pairs at 2.61 Å and all at 7.18 Å", "energy_meV_per_magnetic_atom": -8.7}, {"order": "spins opposed in all of the V–V pairs at 2.61 Å and half at 7.18 Å", "energy_meV_per_magnetic_atom": -7.2}, {"order": "no moments", "energy_meV_per_magnetic_atom": 0}]}, "ground_state": {"method": "r²SCAN", "program": "dft", "energy_above_hull_meV_per_atom": 13}, "notes_on_the_results": {"notes": ["By their coarse meshes of k-points, the list's energies can be several meV off.", "The crystal lies 13 meV per atom above another structure of this formula, a measured one (COD 9008332) in space group P4/nmm.", "Spins are opposed in all of the V–V pairs at 2.62 Å and in none at 3.70 Å. The spins form alternating (100) layers, 1.9 Å apart. Only some starts reach its moments, and DFT often gives such a metal moments that the real one lacks, so this one's may not be real.", "This is the lowest state found from 11 collinear starts. The list's distances and energies, per V, are from rougher runs with fewer k-points, on the structure relaxed from parallel spins. With the two compared states relaxed and with the full k-points, this state lies 11.4 meV per V below the state without moments."]}}